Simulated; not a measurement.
{"formula": "Cu2UO2(PO4)2", "space_group": "C2/m", "property": "surface energy and band edges", "of": {"face": "(1 0 0)", "termination": "half a plane of Cu, with 2 O at 0.43 Å beneath it as cut"}, "method": {"name": "r²SCAN on a slab", "program": "dft", "known_error": "Magnets with a gap are untested, and on ten faces of other crystals ionisation energies were on average 0.8 eV too low in r²SCAN and 0.4 eV off in HSE06, and up to 1.7 and 1.1 too low."}, "notes": ["The slab was started in the crystal's magnetic order, and no other was tried at the face.", "The band edges are the crystal's own, and leave out the face's states in the gap.", "The moments are sizes, for each element's outermost atoms, however deep those lie. Each is within a sphere whose radius is about 0.4 of its atom's shortest bond, so a change in that bond at the face changes the value by that alone.", "The cut leaves half of one plane on each side, and a face that ends in a whole plane can have very different values.", "The cut breaks 13.8 Cu–O (1.96 Å) bonds per nm², besides 6.9 Cu–O (2.57 Å) contacts, for the two new faces together.", "The slab's atoms weren't shaken in DFT, so any distortion that orders the orbitals at the face may have been missed. In our tests with a U on six faces whose ions have a choice of orbitals, shaking lowered two surface energies, by 12 and 23%.", "The slab is bare and stoichiometric. A learned potential (PET-OMat) chose its cut and starting positions, from which r²SCAN relaxed it, with its middle held. A reconstruction may have been missed.", "The remaining notes are on the crystal's structure and ground state.", "r²SCAN can choose the wrong magnetic order, or give one to a crystal that really has none."], "caution": "Some of these results are doubtful; see the notes after them.", "structure": {"cell": {"a": 14.124, "b": 5.775, "c": 5.036, "beta": 107.42}, "sites": [["Cu", "4e", 0.25, 0.25, 0], ["U", "2c", 0, 0, 0.5], ["P", "4i", 0.3502, 0, 0.5822], ["O", "4i", 0.0928, 0, 0.8365], ["O", "4i", 0.2796, 0, 0.276], ["O", "4i", 0.284, 0, 0.7806], ["O", "8j", 0.0878, 0.2815, 0.3671]], "relaxed_in": "r²SCAN", "starting_structure": "a calculated one from the Materials Project", "slab": {"atoms": 90, "thickness_A": 20.2, "surface_cell": {"a": 5.78, "b": 10.07, "gamma": 90.0}}}, "values": {"surface_energy_J_per_m2": 0.58, "ionisation_energy_eV": 8.8, "electron_affinity_eV": 7.04, "gap_at_face_eV": 0.54, "filled_surface_states_above_valence_top_eV": 1.22, "tensile_surface_stress_averaged_over_directions_N_per_m": -0.2, "outer_atoms_move_out_from_slab_middle_A": {"Cu": -1.27}, "moment_within_spheres_of_topmost_atoms_μB": {"Cu": 0.64}, "their_moment_within_spheres_in_the_crystal_μB": {"Cu": 0.71}}, "ground_state": {"method": "r²SCAN", "program": "dft", "energy_above_hull_meV_per_atom": 0, "magnetic_order": "antiferromagnetic"}, "notes_on_the_results": {"notes": ["Relaxing forms new Cu–O bonds of 1.93 Å in place of severed ones.", "It moves Cu atoms by up to 1.4 Å, so the values are of a face that has rearranged, and may no longer end as it was cut.", "A calculation of the band edges in HSE06 failed.", "The surface stress isn't converged with thickness: a thinner slab gives 0.1 N/m.", "The values leave out spin–orbit coupling, which takes the crystal's gap from 1.76 to 1.67 eV, and can move both band edges.", "The remaining notes are on the crystal's structure and ground state.", "Without a U, the gap in r²SCAN of a compound with moments on an open d shell can be several times too narrow."]}, "run_times": {"this_property": ["The learned potential PET-OMat, first guess at the structure, which DFT may not use (30 atoms): 9 s on 4 vCPUs (AMD EPYC).", "The learned potential PET-OMat, screening and relaxations of candidate slabs, 4 runs: from 2.3 min (at most 96 atoms, 1 face) to 17 min (at most 200 atoms, 7 faces) on 16 vCPUs (AMD EPYC), summing to 35 min.", "r²SCAN relaxation in a fixed cell, 6 runs (spin-polarised, cell with vacuum): from 78 s (60 atoms, 6 k-points, 7 steps) to 7.3 min (150 atoms, 8 k-points, 9 steps) on 16 vCPUs (AMD EPYC), summing to 20 min.", "r²SCAN single point, 12 runs (spin-polarised): from 15 s (30 atoms, 36 k-points) to 3.2 min (150 atoms, 10 k-points, cell with vacuum) on 16 vCPUs (AMD EPYC), summing to 14 min.", "r²SCAN single point with band energies, 4 runs (spin-polarised): from 13 s (30 atoms, 24 k-points, bands at 1 k-point) to 6.8 min (150 atoms, 10 k-points, bands at 18 k-points, cell with vacuum) on 16 vCPUs (AMD EPYC), summing to 15 min.", "HSE06 single point with band energies (30 atoms, 24 k-points, bands at 1 k-point, spin-polarised): 11 min on 16 vCPUs (AMD EPYC).", "HSE06 single point, unfinished (60 atoms, 6 k-points, spin-polarised, cell with vacuum): 20 h on 16 vCPUs (AMD EPYC).", "HSE06 single point, unfinished (90 atoms, 6 k-points, spin-polarised, cell with vacuum): 13 h on 32 vCPUs (AMD EPYC).", "HSE06 single point (60 atoms, 6 k-points, spin-polarised, cell with vacuum): 42 min on 16 vCPUs (AMD EPYC).", "Together these used 756 vCPU-hours.", "These runs were for 3 cuts of its faces together."]}}